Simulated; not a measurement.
{"formula": "TiRhPdGe", "space_group": "I-4m2", "property": "electric field gradients and quadrupole couplings", "method": {"name": "r²SCAN", "program": "our DFT code", "known_error": "In our tests on 74 crystals, none a known magnet or with a U, 83 quadrupole couplings lay typically 10% from the measured ones, but small ones can be far off, and in four salts with nearly degenerate d orbitals Fe's Mössbauer splittings were mostly 1.6 to 3 times too large."}, "notes": ["The gradients are for atoms at rest. Vzz is the tensor's principal value of largest size. A coupling is the size of eQVzz/h, for the isotope's tabulated quadrupole moment Q (Stone, IAEA, INDC(NDS)-0833, 2021).", "The gradient at Pd is what is left of large parts that cancel. In our repeats of gradients over 0.3 × 10²¹ V/m² that passed our other checks, our DFT code's and VASP's sizes differed by over a quarter at 3 of 36 sites of Pd and 12 of 55 of Pt.", "The gradients are those of the magnetic state, whose order, uneven filling of the orbitals or slight distortion can give a site a gradient or an asymmetry that the structure's symmetry forbids. Where it makes a site's atoms differ, the largest is given. An NQR line leaves out the hyperfine field of that order, which would split it."], "caution": "Some of these results are doubtful; see the notes after them.", "values": {"sites": {"Ti": {"Vzz_1e21_V_per_m2": 0.78, "asymmetry": 0.01, "Vzz_axis": "along c", "isotope": "49Ti", "quadrupole_coupling_size_MHz": 4.68, "highest_NQR_line_MHz": 1.0}, "Rh": {"Vzz_1e21_V_per_m2": 0.56, "asymmetry": 0.04}, "Pd": {"Vzz_1e21_V_per_m2": 3.03, "asymmetry": 0.0, "isotope": "105Pd", "quadrupole_coupling_size_MHz": 48.4, "highest_NQR_line_MHz": 14.5}, "Ge": {"Vzz_1e21_V_per_m2": 7.2, "asymmetry": 0.01, "isotope": "73Ge", "quadrupole_coupling_size_MHz": 34.1, "highest_NQR_line_MHz": 5.69}}}, "structure": {"cell": {"a": 3.902, "c": 7.595}, "sites": [["Ti", "2a", 0, 0, 0], ["Rh", "2c", 0, 0.5, 0.25], ["Pd", "2d", 0, 0.5, 0.75], ["Ge", "2b", 0, 0, 0.5]], "relaxed_in": "r²SCAN", "starting_structure": "a calculated one from the Alexandria database"}, "ground_state": {"method": "r²SCAN", "program": "our DFT code", "energy_above_hull_meV_per_atom": 78, "magnetic_order": "antiferromagnetic", "kind_of_order_is_decided_in_this_method": false}, "notes_on_the_results": {"notes": ["At Rh, Pd and Ge, a coarser mesh of k-points may change the gradient by up to a quarter, or by 0.04 × 10²¹ V/m² where it is small.", "The remaining notes are on the crystal's structure and ground state.", "The magnetic order is undecided, since the lowest states are too close to rank with confidence. Only some starts reach its moments, and DFT often gives such a metal moments that the real one lacks, so this one's may not be real."]}, "run_times": {"this_property": ["Our DFT code, r²SCAN single point with electric field gradients, 2 runs (8 atoms, spin-polarised): 2.3 min (1,728 k-points) and 3.8 min (3,750 k-points) on 16 vCPUs (AMD EPYC)."]}}